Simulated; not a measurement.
{"formula": "BaLa3Ti4O12", "space_group": "P1", "property": "Bader charges", "method": {"name": "r²SCAN+U (U = 1.4 eV on Ti), with Bader's analysis of the density", "program": "our DFT code", "known_error": "In our tests on over 100 crystals, our DFT code's and VASP's mean charges of an element differed by 0.01 e in the median, and by about 0.3 e at most, in perchlorates, where our DFT code's match a calculation with all the electrons."}, "notes": ["Sites are numbered by element in the order of the structure's list, and are given only where an element's atoms differ by 0.05 e or more.", "A Bader charge is not an oxidation state: in a salt it's usually smaller, and in an alloy it also counts how the atoms share the space.", "Our own script averages the atoms' charges, and gives any maximum of the density on a bond between two like atoms of a non-metal or metalloid to those atoms.", "The remaining notes are on the crystal's structure and ground state.", "r²SCAN+U can choose the wrong magnetic order, or give one to a crystal that really has none.", "A U can give moments to a compound with one d electron that really has none, as it does the metal SrVO₃, and VO₂, whose ions really pair.", "With a U, an order of the d orbitals can distort a crystal far more than it really does."], "caution": "The crystal's structure or ground state is in some doubt; see the notes after the results.", "values": {"mean_charges_e": {"Ba": 1.54, "La": 2.14, "Ti": 2.12, "O": -1.37}, "charges_of_unlike_sites_e": {"Ti1": 2.06, "Ti2": 2.32, "Ti3": 2.05, "Ti4": 2.06}, "mean_basin_volumes_Å3": {"Ba": 20.6, "La": 17.8, "Ti": 7.6, "O": 12.4}}, "structure": {"cell": {"a": 5.632, "b": 5.664, "c": 7.943, "alpha": 90.22, "beta": 90.21, "gamma": 90.01}, "sites": [["Ba", "1a", 0, 0, 0], ["La", "1a", 0.0511, 0.9886, 0.4999], ["La", "1a", 0.4871, 0.4896, 0.9994], ["La", "1a", 0.5442, 0.4955, 0.4985], ["Ti", "1a", 0.0166, 0.4933, 0.7481], ["Ti", "1a", 0.0167, 0.4937, 0.2511], ["Ti", "1a", 0.5201, 0.997, 0.2507], ["Ti", "1a", 0.5206, 0.9965, 0.7476], ["O", "1a", 0.0408, 0.538, 0.0088], ["O", "1a", 0.2392, 0.2307, 0.7643], ["O", "1a", 0.2453, 0.2374, 0.2334], ["O", "1a", 0.2869, 0.7164, 0.2985], ["O", "1a", 0.304, 0.7232, 0.7077], ["O", "1a", 0.5096, 0.9197, 0.0072], ["O", "1a", 0.5237, 0.0646, 0.4945], ["O", "1a", 0.7183, 0.2849, 0.7826], ["O", "1a", 0.7317, 0.2929, 0.2143], ["O", "1a", 0.8015, 0.7631, 0.2942], ["O", "1a", 0.8051, 0.7696, 0.7083], ["O", "1a", 0.9919, 0.4163, 0.4934]], "relaxed_in": "r²SCAN+U (U = 1.4 eV on Ti)", "starting_structure": "a guess, made by putting other elements into another crystal's structure, and relaxing or resizing it with learned potentials"}, "ground_state": {"method": "r²SCAN+U", "program": "our DFT code", "energy_above_hull_meV_per_atom": 6, "magnetic_order": "ferromagnetic", "kind_of_order_is_decided_in_this_method": false}, "notes_on_the_results": {"notes": ["The remaining notes are on the crystal's structure and ground state.", "The crystal's relaxation began in space group Pm with 20 atoms in the primitive cell, and didn't keep that symmetry.", "The magnetic order is undecided, since the lowest states are too close to rank with confidence."]}, "run_times": {"this_property": ["Our DFT code, r²SCAN+U single point with Bader charges (20 atoms, 150 k-points, spin-polarised): 97 s on 16 vCPUs (Intel Xeon)."]}}